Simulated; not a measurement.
{"series": "A free film of HfO2 with faces that come from the fluorite cube's {100}, 6 layers of cations thick, at -1.5% biaxial strain, bare", "what_changes": "the phase and its face", "about": "These values are gathered from the members' own records, and the series may have further members that aren't given here. A pair of members is compared in the methods that have both. The methods disagree on it if two put it in opposite orders, each by more than any stated margin, and it's otherwise too close to tell if one is within that margin. Signs are counted likewise. A percentage is null where the mean size is within the margin. Agreement between methods doesn't show that they're right.", "quantities": [{"quantity": "the mean surface energy of its two faces, in J/m²", "methods_and_checks": ["Single points, in VASP unless another code is named, on r²SCAN+rVV10 structures that the learned potential PET-MAD searched, at 0 K with static nuclei. One-shot HSE06 is HSE06's energy and levels on r²SCAN+rVV10's orbitals, without self-consistency. r²SCAN+rVV10's bare surface energies, as means over Wulff shapes, against 17 measured on oxides, nearly all by calorimetry on powders: 28% off on average (our mark is 25%), and 7 are too large in size; the changes between them are 79% off (mark 50%), and 37 of 49 go the right way. This missed our marks. The measurements disagree too: monoclinic ZrO2 has 3.45 J/m² by its heat of solution (Radha et al., 2009), and 1.93 by that of adsorbing water (Drazin and Castro, 2015). r²SCAN+rVV10's shifts of the outer atoms, against 18 from diffraction on TiO2, Al2O3, MgO and ZnO: 64% off on average (our mark is 40%), and 12 are too large in size; 16 of 18 have the right sign. This missed our marks. A search with twice the effort, from another seed, found a lower form, by over 0.02 J/m², in 0 of 40 bare films that keep their phase. The largest gain was 0.00 J/m², or 0% of their mean surface energy. The records give the forms so found, but a film with no such start may have missed as much."], "members": [{"member": "antipolar orthorhombic (Pbca), (001)", "note": "A film that we count as having left this phase is 0.16 J/m² lower in r²SCAN+rVV10. Any faces with which it leaves its phase are passed over, so its faces needn't be those that it has at other thicknesses. It was cut through a plane of cations, which left at least one face grooved or stepped, with its outer plane only partly filled. Its layers here are equal groups of cations in order of their heights as cut, and one may span two planes.", "r²SCAN+rVV10": 2.264, "r²SCAN": 1.969, "PBEsol": 1.812, "LDA": 2.072, "one-shot HSE06": 1.801}, {"member": "antipolar orthorhombic (Pbca), (010)", "r²SCAN+rVV10": 2.305, "r²SCAN": 2.014, "PBEsol": 1.916, "LDA": 2.202, "one-shot HSE06": 1.847, "PBEsol in Quantum ESPRESSO": 1.888}, {"member": "antipolar orthorhombic (Pbca), (100)", "note": "A film that we count as having left this phase is 0.48 J/m² lower in r²SCAN+rVV10. Any faces with which it leaves its phase are passed over, so its faces needn't be those that it has at other thicknesses. It may be partway to the polar orthorhombic (Pca2₁) phase, whose crystal, turned and evenly strained, fits its middle better than its own does: the atoms are a root-mean-square 0.25 Å off, against 0.27. It lies on another cut of the crystal than the one that breaks the fewest bonds, on which it ended higher or left its phase. Like films may lie on either cut, and a difference between them can be mainly due to that. Though it passes our marks, it may lie between the polar and antipolar phases, so its energy and stress aren't counted as its faces' own."}, {"member": "monoclinic (P2₁/c), (001)", "r²SCAN+rVV10": 1.966, "r²SCAN": 1.697, "PBEsol": 1.637, "LDA": 1.942, "one-shot HSE06": 1.549, "HSE06": 1.545}, {"member": "monoclinic (P2₁/c), (010)", "r²SCAN+rVV10": 1.787, "r²SCAN": 1.542, "PBEsol": 1.456, "LDA": 1.7, "one-shot HSE06": 1.39, "HSE06": 1.386}, {"member": "monoclinic (P2₁/c), (100)", "r²SCAN+rVV10": 2.258, "r²SCAN": 2.014, "PBEsol": 1.864, "LDA": 2.09, "one-shot HSE06": 1.875, "HSE06": 1.87, "PBEsol in Quantum ESPRESSO": 1.862}, {"member": "non-polar orthorhombic (Pbcn), (100)", "note": "A film that we count as having left this phase is 0.54 J/m² lower in r²SCAN+rVV10. Any faces with which it leaves its phase are passed over, so its faces needn't be those that it has at other thicknesses.", "r²SCAN+rVV10": 2.48, "r²SCAN": 2.247, "PBEsol": 2.059, "LDA": 2.264, "one-shot HSE06": 2.087, "HSE06": 2.079}, {"member": "polar orthorhombic (Pca2₁), (001)", "note": "It has left its phase, as it was cut."}, {"member": "polar orthorhombic (Pca2₁), (010)", "note": "A film that we count as having left this phase is 0.48 J/m² lower in r²SCAN+rVV10. Any faces with which it leaves its phase are passed over, so its faces needn't be those that it has at other thicknesses. It lies on another cut of the crystal than the one that breaks the fewest bonds, on which it ended higher or left its phase. Like films may lie on either cut, and a difference between them can be mainly due to that. Though it passes our marks, it may lie between the polar and antipolar phases, so its energy and stress aren't counted as its faces' own."}, {"member": "polar orthorhombic (Pca2₁), (100)", "r²SCAN+rVV10": 2.014, "r²SCAN": 1.719, "PBEsol": 1.651, "LDA": 1.937, "one-shot HSE06": 1.543, "HSE06": 1.535}, {"member": "tetragonal (P4₂/nmc), (001)", "note": "A film that we count as having left this phase is 0.10 J/m² lower in r²SCAN+rVV10. Any faces with which it leaves its phase are passed over, so its faces needn't be those that it has at other thicknesses.", "r²SCAN+rVV10": 1.744, "r²SCAN": 1.446, "PBEsol": 1.408, "LDA": 1.734, "one-shot HSE06": 1.299, "HSE06": 1.295}, {"member": "tetragonal (P4₂/nmc), (110)", "note": "A film that we count as having left this phase is 0.63 J/m² lower in r²SCAN+rVV10. Any faces with which it leaves its phase are passed over, so its faces needn't be those that it has at other thicknesses.", "r²SCAN+rVV10": 2.182, "r²SCAN": 1.884, "PBEsol": 1.819, "LDA": 2.167, "one-shot HSE06": 1.748, "HSE06": 1.744}], "agreement": {"margin": 0.02, "all methods": {"on_each_member's_sign": {"agree": 9, "disagree": 0}, "on_each_pair's_order": {"agree": 30, "disagree": 4, "too_close_to_tell": 2}}, "r²SCAN against r²SCAN+rVV10": {"on_each_member's_sign": {"agree": 9, "disagree": 0}, "on_each_pair's_order": {"agree": 34, "disagree": 0, "too_close_to_tell": 2}, "mean_difference": -0.274, "mean_absolute_difference_as_percent_of_the_mean_size": 13.0, "mean_absolute_difference_in_changes_between_members_as_percent_of_their_mean_size": 10.3}, "PBEsol against r²SCAN+rVV10": {"on_each_member's_sign": {"agree": 9, "disagree": 0}, "on_each_pair's_order": {"agree": 33, "disagree": 0, "too_close_to_tell": 3}, "mean_difference": -0.375, "mean_absolute_difference_as_percent_of_the_mean_size": 17.8, "mean_absolute_difference_in_changes_between_members_as_percent_of_their_mean_size": 16.9}, "LDA against r²SCAN+rVV10": {"on_each_member's_sign": {"agree": 9, "disagree": 0}, "on_each_pair's_order": {"agree": 31, "disagree": 3, "too_close_to_tell": 2}, "mean_difference": -0.0991, "mean_absolute_difference_as_percent_of_the_mean_size": 4.7, "mean_absolute_difference_in_changes_between_members_as_percent_of_their_mean_size": 31.3}, "one-shot HSE06 against r²SCAN+rVV10": {"on_each_member's_sign": {"agree": 9, "disagree": 0}, "on_each_pair's_order": {"agree": 33, "disagree": 1, "too_close_to_tell": 2}, "mean_difference": -0.429, "mean_absolute_difference_as_percent_of_the_mean_size": 20.3, "mean_absolute_difference_in_changes_between_members_as_percent_of_their_mean_size": 13.3}, "HSE06 against r²SCAN+rVV10": {"on_each_member's_sign": {"agree": 7, "disagree": 0}, "on_each_pair's_order": {"agree": 20, "disagree": 0, "too_close_to_tell": 1}, "mean_difference": -0.425, "mean_absolute_difference_as_percent_of_the_mean_size": 20.6, "mean_absolute_difference_in_changes_between_members_as_percent_of_their_mean_size": 12.1}, "PBEsol in Quantum ESPRESSO against r²SCAN+rVV10": {"on_each_member's_sign": {"agree": 2, "disagree": 0}, "on_each_pair's_order": {"agree": 1, "disagree": 0}, "mean_difference": -0.407, "mean_absolute_difference_as_percent_of_the_mean_size": 17.8, "mean_absolute_difference_in_changes_between_members_as_percent_of_their_mean_size": 44.7}}}, {"quantity": "the film's energy over the compound's usual crystal, in meV per cation", "methods_and_checks": ["Single points, in VASP unless another code is named, on r²SCAN+rVV10 structures that the learned potential PET-MAD searched, at 0 K with static nuclei. One-shot HSE06 is HSE06's energy and levels on r²SCAN+rVV10's orbitals, without self-consistency. r²SCAN+rVV10's bare surface energies, as means over Wulff shapes, against 17 measured on oxides, nearly all by calorimetry on powders: 28% off on average (our mark is 25%), and 7 are too large in size; the changes between them are 79% off (mark 50%), and 37 of 49 go the right way. This missed our marks. The measurements disagree too: monoclinic ZrO2 has 3.45 J/m² by its heat of solution (Radha et al., 2009), and 1.93 by that of adsorbing water (Drazin and Castro, 2015). r²SCAN+rVV10's shifts of the outer atoms, against 18 from diffraction on TiO2, Al2O3, MgO and ZnO: 64% off on average (our mark is 40%), and 12 are too large in size; 16 of 18 have the right sign. This missed our marks. A search with twice the effort, from another seed, found a lower form, by over 0.02 J/m², in 0 of 40 bare films that keep their phase. The largest gain was 0.00 J/m², or 0% of their mean surface energy. The records give the forms so found, but a film with no such start may have missed as much."], "members": [{"member": "antipolar orthorhombic (Pbca), (001)", "note": "A film that we count as having left this phase is 0.16 J/m² lower in r²SCAN+rVV10. Any faces with which it leaves its phase are passed over, so its faces needn't be those that it has at other thicknesses. It was cut through a plane of cations, which left at least one face grooved or stepped, with its outer plane only partly filled. Its layers here are equal groups of cations in order of their heights as cut, and one may span two planes.", "r²SCAN+rVV10": 643.2, "r²SCAN": 592.7, "PBEsol": 542.1, "LDA": 575.0, "one-shot HSE06": 555.6}, {"member": "antipolar orthorhombic (Pbca), (010)", "r²SCAN+rVV10": 628.9, "r²SCAN": 582.7, "PBEsol": 548.3, "LDA": 588.2, "one-shot HSE06": 550.8}, {"member": "antipolar orthorhombic (Pbca), (100)", "note": "A film that we count as having left this phase is 0.48 J/m² lower in r²SCAN+rVV10. Any faces with which it leaves its phase are passed over, so its faces needn't be those that it has at other thicknesses. It may be partway to the polar orthorhombic (Pca2₁) phase, whose crystal, turned and evenly strained, fits its middle better than its own does: the atoms are a root-mean-square 0.25 Å off, against 0.27. It lies on another cut of the crystal than the one that breaks the fewest bonds, on which it ended higher or left its phase. Like films may lie on either cut, and a difference between them can be mainly due to that. Though it passes our marks, it may lie between the polar and antipolar phases, so its energy and stress aren't counted as its faces' own.", "r²SCAN+rVV10": 684.3, "r²SCAN": 626.5, "PBEsol": 598.0, "LDA": 658.9, "one-shot HSE06": 590.1, "HSE06": 588.8}, {"member": "monoclinic (P2₁/c), (001)", "r²SCAN+rVV10": 545.7, "r²SCAN": 478.8, "PBEsol": 457.7, "LDA": 519.6, "one-shot HSE06": 434.4, "HSE06": 432.9}, {"member": "monoclinic (P2₁/c), (010)", "r²SCAN+rVV10": 488.2, "r²SCAN": 431.0, "PBEsol": 401.8, "LDA": 451.8, "one-shot HSE06": 391.2, "HSE06": 390.5}, {"member": "monoclinic (P2₁/c), (100)", "r²SCAN+rVV10": 640.4, "r²SCAN": 580.7, "PBEsol": 533.7, "LDA": 576.5, "one-shot HSE06": 538.6, "HSE06": 537.4}, {"member": "non-polar orthorhombic (Pbcn), (100)", "note": "A film that we count as having left this phase is 0.54 J/m² lower in r²SCAN+rVV10. Any faces with which it leaves its phase are passed over, so its faces needn't be those that it has at other thicknesses.", "r²SCAN+rVV10": 873.0, "r²SCAN": 781.2, "PBEsol": 759.2, "LDA": 860.4, "one-shot HSE06": 705.7, "HSE06": 703.1}, {"member": "polar orthorhombic (Pca2₁), (001)", "note": "It has left its phase, as it was cut.", "r²SCAN+rVV10": 564.3, "r²SCAN": 498.6, "PBEsol": 479.3, "LDA": 541.1, "one-shot HSE06": 453.7, "HSE06": 452.2}, {"member": "polar orthorhombic (Pca2₁), (010)", "note": "A film that we count as having left this phase is 0.48 J/m² lower in r²SCAN+rVV10. Any faces with which it leaves its phase are passed over, so its faces needn't be those that it has at other thicknesses. It lies on another cut of the crystal than the one that breaks the fewest bonds, on which it ended higher or left its phase. Like films may lie on either cut, and a difference between them can be mainly due to that. Though it passes our marks, it may lie between the polar and antipolar phases, so its energy and stress aren't counted as its faces' own.", "r²SCAN+rVV10": 687.5, "r²SCAN": 628.4, "PBEsol": 599.2, "LDA": 660.0, "one-shot HSE06": 589.9, "HSE06": 588.5}, {"member": "polar orthorhombic (Pca2₁), (100)", "r²SCAN+rVV10": 579.5, "r²SCAN": 528.6, "PBEsol": 501.6, "LDA": 543.1, "one-shot HSE06": 490.5, "HSE06": 489.1}, {"member": "tetragonal (P4₂/nmc), (001)", "note": "A film that we count as having left this phase is 0.10 J/m² lower in r²SCAN+rVV10. Any faces with which it leaves its phase are passed over, so its faces needn't be those that it has at other thicknesses.", "r²SCAN+rVV10": 605.5, "r²SCAN": 556.6, "PBEsol": 525.2, "LDA": 560.7, "one-shot HSE06": 519.4, "HSE06": 517.1}, {"member": "tetragonal (P4₂/nmc), (110)", "note": "A film that we count as having left this phase is 0.63 J/m² lower in r²SCAN+rVV10. Any faces with which it leaves its phase are passed over, so its faces needn't be those that it has at other thicknesses.", "r²SCAN+rVV10": 723.2, "r²SCAN": 673.5, "PBEsol": 633.0, "LDA": 677.5, "one-shot HSE06": 639.8, "HSE06": 637.7}], "agreement": {"margin": 3.0, "all methods": {"on_each_member's_sign": {"agree": 12, "disagree": 0}, "on_each_pair's_order": {"agree": 61, "disagree": 2, "too_close_to_tell": 3}}, "r²SCAN against r²SCAN+rVV10": {"on_each_member's_sign": {"agree": 12, "disagree": 0}, "on_each_pair's_order": {"agree": 63, "disagree": 0, "too_close_to_tell": 3}, "mean_difference": -58.7, "mean_absolute_difference_as_percent_of_the_mean_size": 9.2, "mean_absolute_difference_in_changes_between_members_as_percent_of_their_mean_size": 11.5}, "PBEsol against r²SCAN+rVV10": {"on_each_member's_sign": {"agree": 12, "disagree": 0}, "on_each_pair's_order": {"agree": 62, "disagree": 2, "too_close_to_tell": 2}, "mean_difference": -90.4, "mean_absolute_difference_as_percent_of_the_mean_size": 14.2, "mean_absolute_difference_in_changes_between_members_as_percent_of_their_mean_size": 11.0}, "LDA against r²SCAN+rVV10": {"on_each_member's_sign": {"agree": 12, "disagree": 0}, "on_each_pair's_order": {"agree": 61, "disagree": 2, "too_close_to_tell": 3}, "mean_difference": -37.6, "mean_absolute_difference_as_percent_of_the_mean_size": 5.9, "mean_absolute_difference_in_changes_between_members_as_percent_of_their_mean_size": 17.1}, "one-shot HSE06 against r²SCAN+rVV10": {"on_each_member's_sign": {"agree": 12, "disagree": 0}, "on_each_pair's_order": {"agree": 63, "disagree": 1, "too_close_to_tell": 2}, "mean_difference": -100.0, "mean_absolute_difference_as_percent_of_the_mean_size": 15.7, "mean_absolute_difference_in_changes_between_members_as_percent_of_their_mean_size": 20.5}, "HSE06 against r²SCAN+rVV10": {"on_each_member's_sign": {"agree": 10, "disagree": 0}, "on_each_pair's_order": {"agree": 44, "disagree": 0, "too_close_to_tell": 1}, "mean_difference": -105.0, "mean_absolute_difference_as_percent_of_the_mean_size": 16.5, "mean_absolute_difference_in_changes_between_members_as_percent_of_their_mean_size": 18.7}}}, {"quantity": "the film's gap, in eV", "methods_and_checks": ["Single points, in VASP unless another code is named, on r²SCAN+rVV10 structures that the learned potential PET-MAD searched, at 0 K with static nuclei. One-shot HSE06 is HSE06's energy and levels on r²SCAN+rVV10's orbitals, without self-consistency. The crystals' ionisation energies in HSE06, one-shot or self-consistent, against 9 from photoemission on oxides and GaN: 7% off on average (our mark is 10%), and 3 are too large in size; the changes between them are 71% off (mark 50%), and 24 of 27 go the right way. This missed our marks. A search with twice the effort, from another seed, found a lower form, by over 0.02 J/m², in 0 of 40 bare films that keep their phase. The largest gain was 0.00 J/m², or 0% of their mean surface energy. The records give the forms so found, but a film with no such start may have missed as much. One-shot gaps are wider than self-consistent ones by 10% in TiO2, 32% in CeO2, and within 5% of them in our other compounds that had both."], "members": [{"member": "antipolar orthorhombic (Pbca), (001)", "note": "A film that we count as having left this phase is 0.16 J/m² lower in r²SCAN+rVV10. Any faces with which it leaves its phase are passed over, so its faces needn't be those that it has at other thicknesses. It was cut through a plane of cations, which left at least one face grooved or stepped, with its outer plane only partly filled. Its layers here are equal groups of cations in order of their heights as cut, and one may span two planes.", "r²SCAN+rVV10": 4.09, "one-shot HSE06": 5.28}, {"member": "antipolar orthorhombic (Pbca), (010)", "r²SCAN+rVV10": 4.37, "one-shot HSE06": 5.59}, {"member": "antipolar orthorhombic (Pbca), (100)", "note": "A film that we count as having left this phase is 0.48 J/m² lower in r²SCAN+rVV10. Any faces with which it leaves its phase are passed over, so its faces needn't be those that it has at other thicknesses. It may be partway to the polar orthorhombic (Pca2₁) phase, whose crystal, turned and evenly strained, fits its middle better than its own does: the atoms are a root-mean-square 0.25 Å off, against 0.27. It lies on another cut of the crystal than the one that breaks the fewest bonds, on which it ended higher or left its phase. Like films may lie on either cut, and a difference between them can be mainly due to that. Though it passes our marks, it may lie between the polar and antipolar phases, so its energy and stress aren't counted as its faces' own.", "r²SCAN+rVV10": 4.21, "one-shot HSE06": 5.47, "HSE06": 5.35}, {"member": "monoclinic (P2₁/c), (001)", "r²SCAN+rVV10": 4.25, "one-shot HSE06": 5.46, "HSE06": 5.34}, {"member": "monoclinic (P2₁/c), (010)", "r²SCAN+rVV10": 4.41, "one-shot HSE06": 5.65, "HSE06": 5.56}, {"member": "monoclinic (P2₁/c), (100)", "r²SCAN+rVV10": 4.34, "one-shot HSE06": 5.51, "HSE06": 5.4}, {"member": "non-polar orthorhombic (Pbcn), (100)", "note": "A film that we count as having left this phase is 0.54 J/m² lower in r²SCAN+rVV10. Any faces with which it leaves its phase are passed over, so its faces needn't be those that it has at other thicknesses.", "r²SCAN+rVV10": 4.38, "one-shot HSE06": 5.47, "HSE06": 5.39}, {"member": "polar orthorhombic (Pca2₁), (001)", "note": "It has left its phase, as it was cut.", "r²SCAN+rVV10": 4.22, "one-shot HSE06": 5.44, "HSE06": 5.32}, {"member": "polar orthorhombic (Pca2₁), (010)", "note": "A film that we count as having left this phase is 0.48 J/m² lower in r²SCAN+rVV10. Any faces with which it leaves its phase are passed over, so its faces needn't be those that it has at other thicknesses. It lies on another cut of the crystal than the one that breaks the fewest bonds, on which it ended higher or left its phase. Like films may lie on either cut, and a difference between them can be mainly due to that. Though it passes our marks, it may lie between the polar and antipolar phases, so its energy and stress aren't counted as its faces' own.", "r²SCAN+rVV10": 4.15, "one-shot HSE06": 5.4, "HSE06": 5.27}, {"member": "polar orthorhombic (Pca2₁), (100)", "r²SCAN+rVV10": 4.38, "one-shot HSE06": 5.62, "HSE06": 5.51}, {"member": "tetragonal (P4₂/nmc), (001)", "note": "A film that we count as having left this phase is 0.10 J/m² lower in r²SCAN+rVV10. Any faces with which it leaves its phase are passed over, so its faces needn't be those that it has at other thicknesses.", "r²SCAN+rVV10": 4.35, "one-shot HSE06": 5.62, "HSE06": 5.5}, {"member": "tetragonal (P4₂/nmc), (110)", "note": "A film that we count as having left this phase is 0.63 J/m² lower in r²SCAN+rVV10. Any faces with which it leaves its phase are passed over, so its faces needn't be those that it has at other thicknesses.", "r²SCAN+rVV10": 4.07, "one-shot HSE06": 5.34, "HSE06": 5.22}], "agreement": {"margin": 0.05, "all methods": {"on_each_member's_sign": {"agree": 12, "disagree": 0}, "on_each_pair's_order": {"agree": 41, "disagree": 0, "too_close_to_tell": 25}}, "one-shot HSE06 against r²SCAN+rVV10": {"on_each_member's_sign": {"agree": 12, "disagree": 0}, "on_each_pair's_order": {"agree": 42, "disagree": 0, "too_close_to_tell": 24}, "mean_difference": 1.22, "mean_absolute_difference_as_percent_of_the_mean_size": 28.6, "mean_absolute_difference_in_changes_between_members_as_percent_of_their_mean_size": 39.5}, "HSE06 against r²SCAN+rVV10": {"on_each_member's_sign": {"agree": 10, "disagree": 0}, "on_each_pair's_order": {"agree": 29, "disagree": 0, "too_close_to_tell": 16}, "mean_difference": 1.11, "mean_absolute_difference_as_percent_of_the_mean_size": 26.0, "mean_absolute_difference_in_changes_between_members_as_percent_of_their_mean_size": 38.7}}}, {"quantity": "the crystal's ionisation energy through the film's faces, as their mean, in eV", "methods_and_checks": ["Single points, in VASP unless another code is named, on r²SCAN+rVV10 structures that the learned potential PET-MAD searched, at 0 K with static nuclei. One-shot HSE06 is HSE06's energy and levels on r²SCAN+rVV10's orbitals, without self-consistency. The crystals' ionisation energies in HSE06, one-shot or self-consistent, against 9 from photoemission on oxides and GaN: 7% off on average (our mark is 10%), and 3 are too large in size; the changes between them are 71% off (mark 50%), and 24 of 27 go the right way. This missed our marks. A search with twice the effort, from another seed, found a lower form, by over 0.02 J/m², in 0 of 40 bare films that keep their phase. The largest gain was 0.00 J/m², or 0% of their mean surface energy. The records give the forms so found, but a film with no such start may have missed as much. One-shot gaps are wider than self-consistent ones by 10% in TiO2, 32% in CeO2, and within 5% of them in our other compounds that had both."], "members": [{"member": "antipolar orthorhombic (Pbca), (001)", "note": "A film that we count as having left this phase is 0.16 J/m² lower in r²SCAN+rVV10. Any faces with which it leaves its phase are passed over, so its faces needn't be those that it has at other thicknesses. It was cut through a plane of cations, which left at least one face grooved or stepped, with its outer plane only partly filled. Its layers here are equal groups of cations in order of their heights as cut, and one may span two planes.", "r²SCAN+rVV10": 7.79, "one-shot HSE06": 8.55}, {"member": "antipolar orthorhombic (Pbca), (010)", "r²SCAN+rVV10": 8.29, "one-shot HSE06": 9.05}, {"member": "antipolar orthorhombic (Pbca), (100)", "note": "A film that we count as having left this phase is 0.48 J/m² lower in r²SCAN+rVV10. Any faces with which it leaves its phase are passed over, so its faces needn't be those that it has at other thicknesses. It may be partway to the polar orthorhombic (Pca2₁) phase, whose crystal, turned and evenly strained, fits its middle better than its own does: the atoms are a root-mean-square 0.25 Å off, against 0.27. It lies on another cut of the crystal than the one that breaks the fewest bonds, on which it ended higher or left its phase. Like films may lie on either cut, and a difference between them can be mainly due to that. Though it passes our marks, it may lie between the polar and antipolar phases, so its energy and stress aren't counted as its faces' own."}, {"member": "monoclinic (P2₁/c), (001)", "r²SCAN+rVV10": 7.91, "one-shot HSE06": 8.65, "HSE06": 8.64}, {"member": "monoclinic (P2₁/c), (010)", "r²SCAN+rVV10": 8.44, "one-shot HSE06": 9.18, "HSE06": 9.2}, {"member": "monoclinic (P2₁/c), (100)", "r²SCAN+rVV10": 7.88, "one-shot HSE06": 8.63, "HSE06": 8.63}, {"member": "non-polar orthorhombic (Pbcn), (100)", "note": "A film that we count as having left this phase is 0.54 J/m² lower in r²SCAN+rVV10. Any faces with which it leaves its phase are passed over, so its faces needn't be those that it has at other thicknesses.", "r²SCAN+rVV10": 8.01, "one-shot HSE06": 8.77, "HSE06": 8.76}, {"member": "polar orthorhombic (Pca2₁), (001)", "note": "It has left its phase, as it was cut."}, {"member": "polar orthorhombic (Pca2₁), (010)", "note": "A film that we count as having left this phase is 0.48 J/m² lower in r²SCAN+rVV10. Any faces with which it leaves its phase are passed over, so its faces needn't be those that it has at other thicknesses. It lies on another cut of the crystal than the one that breaks the fewest bonds, on which it ended higher or left its phase. Like films may lie on either cut, and a difference between them can be mainly due to that. Though it passes our marks, it may lie between the polar and antipolar phases, so its energy and stress aren't counted as its faces' own."}, {"member": "polar orthorhombic (Pca2₁), (100)", "r²SCAN+rVV10": 8.14, "one-shot HSE06": 8.9, "HSE06": 8.9}, {"member": "tetragonal (P4₂/nmc), (001)", "note": "A film that we count as having left this phase is 0.10 J/m² lower in r²SCAN+rVV10. Any faces with which it leaves its phase are passed over, so its faces needn't be those that it has at other thicknesses.", "r²SCAN+rVV10": 8.3, "one-shot HSE06": 9.02, "HSE06": 9.05}, {"member": "tetragonal (P4₂/nmc), (110)", "note": "A film that we count as having left this phase is 0.63 J/m² lower in r²SCAN+rVV10. Any faces with which it leaves its phase are passed over, so its faces needn't be those that it has at other thicknesses.", "r²SCAN+rVV10": 8.38, "one-shot HSE06": 9.09, "HSE06": 9.13}], "agreement": {"margin": 0.05, "all methods": {"on_each_member's_sign": {"agree": 9, "disagree": 0}, "on_each_pair's_order": {"agree": 33, "disagree": 0, "too_close_to_tell": 3}}, "one-shot HSE06 against r²SCAN+rVV10": {"on_each_member's_sign": {"agree": 9, "disagree": 0}, "on_each_pair's_order": {"agree": 33, "disagree": 0, "too_close_to_tell": 3}, "mean_difference": 0.744, "mean_absolute_difference_as_percent_of_the_mean_size": 9.2, "mean_absolute_difference_in_changes_between_members_as_percent_of_their_mean_size": 7.4}, "HSE06 against r²SCAN+rVV10": {"on_each_member's_sign": {"agree": 7, "disagree": 0}, "on_each_pair's_order": {"agree": 20, "disagree": 0, "too_close_to_tell": 1}, "mean_difference": 0.75, "mean_absolute_difference_as_percent_of_the_mean_size": 9.2, "mean_absolute_difference_in_changes_between_members_as_percent_of_their_mean_size": 3.8}}}, {"quantity": "the mean surface stress, in N/m", "methods_and_checks": ["Single points, in VASP unless another code is named, on r²SCAN+rVV10 structures that the learned potential PET-MAD searched, at 0 K with static nuclei. One-shot HSE06 is HSE06's energy and levels on r²SCAN+rVV10's orbitals, without self-consistency. It hasn't been checked against measurements. A search with twice the effort, from another seed, found a lower form, by over 0.02 J/m², in 0 of 40 bare films that keep their phase. The largest gain was 0.00 J/m², or 0% of their mean surface energy. The records give the forms so found, but a film with no such start may have missed as much."], "members": [{"member": "antipolar orthorhombic (Pbca), (001)", "note": "A film that we count as having left this phase is 0.16 J/m² lower in r²SCAN+rVV10. Any faces with which it leaves its phase are passed over, so its faces needn't be those that it has at other thicknesses. It was cut through a plane of cations, which left at least one face grooved or stepped, with its outer plane only partly filled. Its layers here are equal groups of cations in order of their heights as cut, and one may span two planes.", "r²SCAN+rVV10": 0.85}, {"member": "antipolar orthorhombic (Pbca), (010)", "r²SCAN+rVV10": 1.47}, {"member": "antipolar orthorhombic (Pbca), (100)", "note": "A film that we count as having left this phase is 0.48 J/m² lower in r²SCAN+rVV10. Any faces with which it leaves its phase are passed over, so its faces needn't be those that it has at other thicknesses. It may be partway to the polar orthorhombic (Pca2₁) phase, whose crystal, turned and evenly strained, fits its middle better than its own does: the atoms are a root-mean-square 0.25 Å off, against 0.27. It lies on another cut of the crystal than the one that breaks the fewest bonds, on which it ended higher or left its phase. Like films may lie on either cut, and a difference between them can be mainly due to that. Though it passes our marks, it may lie between the polar and antipolar phases, so its energy and stress aren't counted as its faces' own."}, {"member": "monoclinic (P2₁/c), (001)", "r²SCAN+rVV10": 4.74}, {"member": "monoclinic (P2₁/c), (010)", "r²SCAN+rVV10": 1.1}, {"member": "monoclinic (P2₁/c), (100)", "r²SCAN+rVV10": 0.51}, {"member": "non-polar orthorhombic (Pbcn), (100)", "note": "A film that we count as having left this phase is 0.54 J/m² lower in r²SCAN+rVV10. Any faces with which it leaves its phase are passed over, so its faces needn't be those that it has at other thicknesses.", "r²SCAN+rVV10": -1.52}, {"member": "polar orthorhombic (Pca2₁), (001)", "note": "It has left its phase, as it was cut."}, {"member": "polar orthorhombic (Pca2₁), (010)", "note": "A film that we count as having left this phase is 0.48 J/m² lower in r²SCAN+rVV10. Any faces with which it leaves its phase are passed over, so its faces needn't be those that it has at other thicknesses. It lies on another cut of the crystal than the one that breaks the fewest bonds, on which it ended higher or left its phase. Like films may lie on either cut, and a difference between them can be mainly due to that. Though it passes our marks, it may lie between the polar and antipolar phases, so its energy and stress aren't counted as its faces' own."}, {"member": "polar orthorhombic (Pca2₁), (100)", "r²SCAN+rVV10": 0.95}, {"member": "tetragonal (P4₂/nmc), (001)", "note": "A film that we count as having left this phase is 0.10 J/m² lower in r²SCAN+rVV10. Any faces with which it leaves its phase are passed over, so its faces needn't be those that it has at other thicknesses.", "r²SCAN+rVV10": 3.26}, {"member": "tetragonal (P4₂/nmc), (110)", "note": "A film that we count as having left this phase is 0.63 J/m² lower in r²SCAN+rVV10. Any faces with which it leaves its phase are passed over, so its faces needn't be those that it has at other thicknesses.", "r²SCAN+rVV10": 5.85}]}]}